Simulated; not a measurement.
{"material": "amorphous ZrO₂", "defect": "interstitial Zn", "method": "These results are calculated by density functional theory, in the hybrid HSE06 unless a key names another functional. The film is modelled by 6 periodic cells, with no surface, which were chosen from 12 for a low energy and a wide gap. First the learned potential PET-MAD-S 1.6 quenched them from the melt at about 70 K/ps, with springs to keep hot anions from pairing. r²SCAN then aged each by keeping whichever of over 100 local disturbances lowered it, and r²SCAN+rVV10 relaxed it to zero stress. Plain r²SCAN then relaxed its atoms once more. Each site is a random hollow of a cell. The film only relaxes about the defect, and isn't melted or annealed with it, so an impurity that was there during growth may be bonded otherwise. The search can move the defect by a bond or more, and to another place at each charge. Our plane-wave PAW DFT code relaxed each charge at fixed volume and spin, first in r²SCAN (500 eV) from distorted starts and from the neighbouring charges' structures, and then in HSE06 (450 eV) from the best of those, at Γ. Spin–orbit coupling and zero-point motion are left out. Charged cells have Kumagai and Oba's correction, and vertical levels that of Gake et al., both in our own code, with the film's dielectric constants from perturbation theory in r²SCAN, at Γ in one to three of its cells.", "known_error": "In our tests, mostly on vacancies, H and main-group guests in oxides and nitrides, a site's thermodynamic level in HSE06 moved by 0.05 eV in VASP at the same structures (root mean square), by 0.2 in a cell four times as large, and by 0.2 with 60% more starts, which moved a mean of six sites by 0.1. Most hardly moved, and a few by 1 eV or more. Those starts moved HSE06's vertical levels by 0.4 eV, and formation energies in both HSE06 and r²SCAN by 0.2, apart from two sites in Si₃N₄. Where we compared them, HSE06's gaps of such cells lay from about 1.5 eV under measured ones (SiO₂ and AlN) to about 1 over (Nb₂O₅), so whether a level near an edge is in a real film's gap isn't settled.", "check_against_measurements": "In HSE06, eleven vertical levels in amorphous oxides were 0.9 eV from measured absorption, photoemission and detrapping energies (root mean square), which misses our bar of 0.6, though an absorption also has the attraction that these leave out. The error in a change was 1.2 eV, against 2.1 for predicting none. HSE06's thermodynamic levels in two silicate glasses failed against redox potentials in melts: under 80% of pairs were in order, and changes were worse than predicting none. A melt compensates each charge and these cells don't, and the errors follow the defect's charge, by about 1 eV for each unit.", "definitions": "A level is the Fermi level at which two relaxed charges are equal in energy, whatever barrier lies between them. A vertical level keeps the atoms of its first charge, and has no attraction between electron and hole. Each method's edges are its own highest filled and lowest empty levels of the same cell with nothing added. They can be tail states, and they and the film's own traps can lie on the miscoordinated atoms that a fast quench leaves. U is the level at which a charge gains an electron less that at which it loses one. It is given only at sites where every carrier is on or beside the defect, and the spin on the Zn changes in both steps with no bond between anions made or broken, so its mean needn't be the difference of the mean levels. A carrier counts as spread if under about half of it lies in a sphere of 15 atoms' volume. So small a cell can't hold a shallow, hydrogen-like state. A state with no unpaired electron is spin-restricted. Each method has its own state of each charge, which is the lowest that it found, except that one with a spread carrier has to be 0.7 eV lower to count, and one with a carrier trapped elsewhere 0.5 eV. Charges that weren't tried can be lower, as the film itself can trap further carriers. A bond is any contact within 0.45 Å of the covalent radii's sum that no third atom bridges at over 80°. Formation energies have the Fermi level at the method's own valence edge, and exchange atoms with hcp Zn. They leave out what the glass itself gained, where undoing the defect shows a gain. If the Zn held all the change, its formal valence would be the charge. An atom's spin or share is that in its Voronoi cell.", "charges_tried": ["+2", "+1", "0"], "site": "4 of 6", "place_angstrom": [1.18, 9.67, 6.63], "the_host_cells_atoms_by_number_of_bonds_in_r2scan": {"O": {"2": 1, "3": 39, "4": 31, "5": 1}, "Zr": {"5": 1, "6": 10, "7": 18, "8": 6, "9": 1}}, "structure_before_relaxing_made_from_the_r2scan_host": {"lattice_angstrom": [[11.041, -0.107, 0.122], [-0.105, 10.782, 0.028], [0.122, 0.026, 10.953]], "positions_angstrom": {"O1": [5.51, 8.08, 8.32], "O2": [8.86, 9.59, 6.84], "O3": [7.61, 2.28, 3.08], "O4": [1.16, 2.98, 8.62], "O5": [11.15, 0.5, 3.02], "O6": [10.38, 8.75, 3.16], "O7": [1.52, 3.02, 2.98], "O8": [6.47, 6.99, 5.69], "O9": [3.62, 4.67, 4.07], "O10": [1.68, 5.75, 6.64], "O11": [10.13, 2.62, 3.97], "O12": [0.01, 10.02, 5.31], "O13": [8.97, 2.96, 6.81], "O14": [3.44, 6.19, 1.74], "O15": [5.95, 10.81, 1.0], "O16": [10.96, 1.45, 0.61], "O17": [1.36, 7.7, 2.43], "O18": [6.65, 10.37, 7.87], "O19": [3.98, 9.47, 10.57], "O20": [6.3, 4.5, 7.44], "O21": [0.98, 7.93, 10.6], "O22": [0.72, 5.46, 1.34], "O23": [4.55, 5.43, 10.55], "O24": [4.47, 9.23, 6.11], "O25": [5.47, 8.26, 1.84], "O26": [9.02, 11.32, 9.09], "O27": [6.74, 1.75, 6.03], "O28": [7.2, 5.17, 1.77], "O29": [3.93, 6.95, 5.13], "O30": [5.68, 6.32, 3.46], "O31": [2.52, 0.99, 10.52], "O32": [7.64, -1.32, 10.39], "O33": [5.76, 2.84, 0.75], "O34": [9.82, 8.29, 8.94], "O35": [1.56, 7.88, 5.03], "O36": [2.75, 9.08, 8.3], "O37": [1.91, 10.08, 1.52], "O38": [4.08, 3.5, 6.29], "O39": [7.22, 4.72, 9.86], "O40": [0.88, 5.55, 4.19], "O41": [8.94, 8.22, 0.98], "O42": [7.56, 8.13, 3.37], "O43": [6.88, 9.59, 5.28], "O44": [6.84, 4.45, 4.73], "O45": [9.06, 0.79, 5.12], "O46": [0.67, 7.89, 7.31], "O47": [8.34, 10.53, 2.71], "O48": [5.5, -0.41, 3.36], "O49": [9.83, 6.15, 10.54], "O50": [5.21, 0.97, 9.47], "O51": [3.99, 3.34, 8.91], "O52": [4.86, 1.91, 4.15], "O53": [9.47, 3.35, 9.7], "O54": [9.57, 6.08, 2.7], "O55": [1.84, 5.56, 9.3], "O56": [7.26, 2.23, 8.6], "O57": [9.19, 7.46, 5.36], "O58": [6.47, 7.07, 10.67], "O59": [8.13, 1.59, 0.54], "O60": [2.18, 0.72, 4.27], "O61": [10.13, 5.5, 7.65], "O62": [3.83, 1.21, 1.72], "O63": [4.37, 0.84, 7.04], "O64": [9.39, 4.86, 4.84], "O65": [3.43, 8.74, 3.34], "O66": [2.5, 3.34, 0.59], "O67": [1.54, 2.87, 5.88], "O68": [10.7, 0.94, 7.19], "O69": [9.55, 3.51, 1.63], "O70": [7.68, 6.7, 8.24], "O71": [0.52, 10.59, 9.18], "O72": [4.08, 5.98, 7.49], "Zr73": [10.72, 9.62, 7.65], "Zr74": [2.8, 7.58, 6.77], "Zr75": [7.3, 9.25, 1.59], "Zr76": [3.0, 2.78, 4.47], "Zr77": [8.45, 4.33, 8.25], "Zr78": [0.15, 6.69, 9.0], "Zr79": [5.44, 2.51, 7.7], "Zr80": [7.26, 0.61, 10.04], "Zr81": [8.38, 7.53, 10.12], "Zr82": [1.66, 1.44, 1.62], "Zr83": [7.89, 3.7, 0.48], "Zr84": [10.78, 4.38, 3.03], "Zr85": [10.85, 1.71, 9.5], "Zr86": [5.32, 11.05, 5.41], "Zr87": [4.04, 9.83, 1.67], "Zr88": [5.87, 1.57, 2.38], "Zr89": [5.1, 5.24, 5.52], "Zr90": [5.41, 8.26, 4.19], "Zr91": [10.85, 6.29, 5.84], "Zr92": [1.23, 9.45, 3.61], "Zr93": [1.96, 9.71, 10.28], "Zr94": [7.88, 6.15, 3.91], "Zr95": [2.4, 4.1, 7.58], "Zr96": [9.0, 9.47, 4.52], "Zr97": [2.4, 5.25, 0.23], "Zr98": [5.48, 6.19, 1.32], "Zr99": [2.59, 6.54, 3.58], "Zr100": [8.26, 3.01, 4.91], "Zr101": [0.26, 1.38, 5.06], "Zr102": [9.49, 1.45, 2.2], "Zr103": [7.15, 8.35, 7.05], "Zr104": [4.1, 2.28, 10.67], "Zr105": [10.69, 7.28, 1.55], "Zr106": [8.44, 0.9, 7.16], "Zr107": [4.62, 9.93, 8.41], "Zr108": [5.67, 6.0, 8.92], "Zn109": [1.18, 9.67, 6.63]}}, "gap_in_hse06_ev": 4.98, "gap_in_r2scan_ev": 3.82, "levels": [{"charges": "+2/+1", "above_valence_edge_in_hse06_ev": 3.85, "below_conduction_edge_in_hse06_ev": 1.12, "above_valence_edge_in_r2scan_ev": 3.04}, {"charges": "+1/0", "above_valence_edge_in_hse06_ev": 3.38, "below_conduction_edge_in_hse06_ev": 1.59, "above_valence_edge_in_r2scan_ev": 2.58}, {"charges": "+2/0", "above_valence_edge_in_hse06_ev": 3.62, "below_conduction_edge_in_hse06_ev": 1.36, "above_valence_edge_in_r2scan_ev": 2.81}], "vertical_levels": [{"from_charge": "+1", "to_charge": "+2", "above_valence_edge_in_hse06_ev": 2.06, "below_conduction_edge_in_hse06_ev": 2.91}, {"from_charge": "+1", "to_charge": "0", "above_valence_edge_in_hse06_ev": 4.43, "below_conduction_edge_in_hse06_ev": 0.55}, {"from_charge": "0", "to_charge": "+1", "above_valence_edge_in_hse06_ev": 2.05, "below_conduction_edge_in_hse06_ev": 2.93}], "u_by_charge_in_hse06_ev": {"+1": -0.47}, "states_in_hse06": [{"charge": "+2", "unpaired_electrons": 0, "lowest_of_the_charges_tried_at_fermi_levels": "below 3.62 eV", "formation_energy_in_r2scan_ev": -3.99, "correction_included_in_hse06_ev": 0.6, "bonds_of_the_added_Zn": "O at 1.94, O at 2.00, O at 2.05, O at 2.11 Å", "unpaired_electrons_tried_in_either_method": [0], "starts": {"HSE06": 1, "r²SCAN": 9}, "largest_force_ev_per_angstrom": 0.011, "relaxed_positions_of_atoms_that_moved_over_0.15_angstrom": {"O4": [1.29, 2.78, 8.54], "O17": [1.45, 7.82, 2.4], "O24": [4.33, 9.23, 6.2], "O25": [5.41, 8.33, 1.98], "O31": [2.71, 0.98, 10.34], "O36": [2.86, 8.94, 8.38], "O43": [6.95, 9.35, 5.36], "O48": [5.54, -0.3, 3.52], "O52": [4.55, 1.97, 4.15], "O60": [2.2, 0.71, 4.69], "O63": [3.99, 0.82, 7.17], "O65": [3.33, 9.33, 3.61], "O67": [1.41, 2.98, 5.86], "O70": [7.71, 6.55, 8.31], "O71": [0.8, 10.65, 8.96], "Zr76": [2.83, 3.05, 4.45], "Zr79": [5.48, 2.46, 7.55], "Zr82": [1.69, 1.48, 1.44], "Zr85": [10.66, 1.79, 9.46], "Zr86": [3.97, 10.89, 5.06], "Zr88": [5.82, 1.56, 2.58], "Zr90": [5.53, 8.3, 4.29], "Zr103": [7.3, 8.27, 7.06], "Zr104": [4.29, 2.34, 10.66], "Zn109": [2.31, 11.99, 8.36]}}, {"charge": "+1", "unpaired_electrons": 1, "carriers": "on or beside the defect", "formation_energy_in_r2scan_ev": -0.95, "correction_included_in_hse06_ev": 0.24, "bonds_of_the_added_Zn": "O at 1.99, O at 2.03, O at 2.19, Zr at 3.18 Å", "atoms_with_most_spin": [{"atom": "Zn109", "spin": 0.43}, {"atom": "Zr73", "spin": 0.15, "from_the_added_atom_angstrom": 3.2, "bonds": "O at 2.05, O at 2.06, O at 2.09, O at 2.11, O at 2.14, O at 2.27, O at 2.86, Zn at 3.18 Å"}], "other_minima": [{"uncorrected_energy_over_this_in_hse06_ev": 0.14, "unpaired_electrons": 1}], "unpaired_electrons_tried_in_either_method": [1], "starts": {"HSE06": 2, "r²SCAN": 23}, "largest_force_ev_per_angstrom": 0.024, "relaxed_positions_of_atoms_that_moved_over_0.15_angstrom": {"O24": [4.27, 9.34, 6.01], "O60": [2.2, 0.6, 4.55], "Zr107": [4.74, 9.85, 8.56], "Zn109": [2.56, 10.67, 6.38]}}, {"charge": "0", "unpaired_electrons": 0, "carriers": "on or beside the defect", "lowest_of_the_charges_tried_at_fermi_levels": "above 3.62 eV", "formation_energy_in_r2scan_ev": 1.62, "bonds_of_the_added_Zn": "O at 2.05, Zr at 2.88, Zr at 2.98 Å", "other_minima": [{"uncorrected_energy_over_this_in_hse06_ev": 1.01, "unpaired_electrons": 2, "carriers": "some trapped elsewhere in the film"}], "unpaired_electrons_tried_in_either_method": [0, 2], "starts": {"HSE06": 2, "r²SCAN": 21}, "largest_force_ev_per_angstrom": 0.021, "relaxed_positions_of_atoms_that_moved_over_0.15_angstrom": {"O1": [5.66, 8.06, 8.34], "O12": [-0.12, 10.01, 5.19], "O36": [2.9, 8.94, 8.44], "Zr107": [4.74, 9.83, 8.54], "Zn109": [2.32, 10.9, 6.71]}}]}